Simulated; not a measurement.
{"formula": "Rb4TeSe", "space_group": "P4/mmm", "property": "electric field gradients and quadrupole couplings", "method": {"name": "r²SCAN+rVV10", "program": "our DFT code", "known_error": "In our tests on 74 crystals, 83 quadrupole couplings of various elements lay typically 10% from the measured ones, and within 25% four times in five, though small ones can be far off."}, "notes": ["The gradients are for atoms at rest. Vzz is the tensor's principal value of largest size. A coupling is the size of eQVzz/h, for the isotope's tabulated quadrupole moment Q (Stone, IAEA, INDC(NDS)-0833, 2021).", "Spin–orbit coupling is left out, which can move the gradients at and beside Te. In our tests it moved some heavy elements' by next to nothing, and Bi's in Bi₂Se₃ by over half.", "The remaining notes are on the crystal's structure and ground state.", "The gap in r²SCAN+rVV10 is typically 20 to 30% too narrow, by our tests.", "With spin–orbit coupling a gap in r²SCAN+rVV10 is usually too narrow, so it needn't be nearer the real one than the gap without."], "caution": "Some of these results are doubtful; see the notes after them.", "values": {"sites": {"Rb": {"Vzz_1e21_V_per_m2": 0.89, "asymmetry": 0.92, "Vzz_axis": "at right angles to c", "isotope": "87Rb", "quadrupole_coupling_size_MHz": 2.87, "highest_NQR_line_MHz": 1.62}, "Te": {"Vzz_1e21_V_per_m2": 2.04, "asymmetry": 0.0}, "Se": {"Vzz_1e21_V_per_m2": -1.12, "asymmetry": 0.0}}}, "structure": {"cell": {"a": 5.806, "c": 8.261}, "sites": [["Rb", "4i", 0, 0.5, 0.2628], ["Te", "1a", 0, 0, 0], ["Se", "1d", 0.5, 0.5, 0.5]], "relaxed_in": "r²SCAN+rVV10", "starting_structure": "a calculated one from the Open Quantum Materials Database"}, "ground_state": {"method": "r²SCAN+rVV10", "program": "our DFT code", "energy_above_hull_meV_per_atom": 13, "magnetic_order": "none"}, "repeats": [{"of": "a calculation of field gradients", "report": ["Electric field gradients at Rb, by VASP in r²SCAN+rVV10, for the crystal at rest. Vzz is the tensor's principal value of largest size, in 10²¹ V/m², and η its asymmetry. C_Q is the size of eQVzz/h, for ⁸⁷Rb, which has spin 3/2 and Q = +133.5 mb. Every atom is held where it was in our DFT code's calculation of the field gradients.", "Rb: Vzz = +0.89 at right angles to c and η = 0.92, so ⁸⁷Rb has C_Q = 2.89 MHz and its NQR line at 1.63 MHz.", "Vzz at other sites: Te +1.91, Se −1.09.", "Spin–orbit coupling is left out, which can move the gradients at and beside Te.", "In our tests in r²SCAN, gradients of under 10²¹ V/m² differed between the two codes by 0.09 × 10²¹ or more at one site in ten.", "The number of sites follows from the structure, which the repeat holds, so it isn't checked."]}], "notes_on_the_results": {"notes": ["Where the asymmetry is near 1, Vzz's sign and axis say little."]}, "run_times": {"this_property": ["Our DFT code, r²SCAN+rVV10 single point with electric field gradients (6 atoms, 150 k-points): 7 s on 4 vCPUs (AMD EPYC)."]}}